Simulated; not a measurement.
{"material": "amorphous SiO₂/largely crystalline HfO₂ with an oxide layer of 50% Eu and 50% Lu, at 10.9×10¹⁴ cations/cm²", "family": "thinner and thicker dipole layers between amorphous silica and largely crystalline hafnia", "design": {"dopant": "Eu", "codopant": "Lu", "share": 50, "cations": 12}, "added_cations_1e14_per_cm2": {"Eu": 5.44, "Lu": 5.44}, "method": "Learned potentials made this structure. NEP89 quenched the two films, and PET-MAD relaxed them, and then, with every mass set to 25 u, melted the middle of the stack at 5000 K, held it at 3200 K for 4.5 ps, cooled it to 1400 K in 9 ps and then to 100 K, and relaxed it. r²SCAN in VASP at 420 eV (PAW, Γ point, dipole correction) then relaxed it for up to 12 steps, towards 0.12 eV/Å. Atoms tagged 0 stayed where the potentials put them, and those tagged 2 moved as one body. A threshold shift is the vacuum step of a blank, which is the same stack with a layer of HfO₂, less this stack's. The learned potential is poor for open 4f shells, so it melted Y in place of Eu, and only the DFT relaxation tells the two apart. There Eu is trivalent, with its 4f electrons held in the core, so their levels are left out of the gap. Our DFT code has no PAW file of Eu, Gd or Yb with 4f in the core, so VASP calculated these cells. The undoped ones are our DFT code's. The blank's layer has as many cations as this one. What HSE06 adds to the blank is taken from a blank with eight. No cell was tested for whether bonds still join the silica to the hafnia.", "check_against_measurements": "At this dose the method failed its check. With La, Al and Y, mean shifts from the blank were 0.37 V off, where predicting no shift gives 0.29, though the three came out in the measured order. From the stack with no layer, which wasn't the check's zero, they were 0.20 V off. The measured values were interpolated or scaled from other doses, and the other elements and quantities are unchecked at this one. No measured shift was compared for Eu. No measured shift was compared for Lu.", "limits": "There is no silicon channel, gate metal or fixed charge, and the layer was put at the interface by hand. The potentials have no explicit long-range electrostatics. PET-MAD's energies favour large dipoles more than r²SCAN's do, so it probably exaggerates differences between layers. The slab's free faces can set its gap. The melt's height is fixed by an assumed volume for each oxide, which the added thickness mostly repeats.", "note": "This is one small glass. Its step scatters from glass to glass by 0.6 to 1.2 V, depending on the layer, so only the mean of many is a prediction. A state's shares are of its weight inside VASP's PAW spheres, and another division would give other shares.", "zero_of_the_shifts": "The blank only adds HfO₂ to HfO₂, which should shift nothing, yet its vacuum step lies 0.41 ± 0.05 V from that of the stack with no layer, for an unknown cause. So the zero of these shifts is unsure by about that much, and those from the blank were mostly more negative than the measured ones.", "threshold_shift_of_all_cells_V": {"mean": -0.545, "standard_error": 0.083, "cells": 128, "mean_from_the_stack_with_no_layer": -0.135}, "r2SCAN": {"vacuum_step_hafnia_less_silica_eV": -1.41, "slab_gap_eV": 3.609, "highest_filled_state_shares": {"O": 0.98, "Si": 0.01, "Hf": 0.0, "Lu": 0.0, "Eu": 0.01}, "lowest_empty_state_shares": {"O": 0.14, "Si": 0.0, "Hf": 0.86, "Lu": 0.0, "Eu": 0.0}, "threshold_shift_V": -0.345, "largest_force_left_eV_per_angstrom": 0.268, "dopants": {"Eu": {"effective_coordination_number": 5.32, "oxygen_bond_angstrom": 2.33, "share_of_its_oxygens_on_Si": 0.48, "share_of_its_oxygens_on_Hf": 0.41}, "Lu": {"effective_coordination_number": 4.89, "oxygen_bond_angstrom": 2.175, "share_of_its_oxygens_on_Si": 0.37, "share_of_its_oxygens_on_Hf": 0.56}}, "Si_O_Si_bridges": 39, "oxygens_on_one_Si": 18, "O_O_bonds": 0}, "structure_from_the_learned_potentials": {"cell_angstrom": [10.5, 10.5, 30.0], "elements": "O Si O Si O O O O O O Si O Si O O O O Si O Si O O O Si O O Si O O O O Si Si Si O O Si O Si O O O O O O O Si Si Si O Si O Si Si O Si O O O O Si O Si Si O O O O O O Si O O Hf O O Hf Hf Hf Hf O Hf O O Hf O Hf Hf Hf Hf O Hf O O O Hf O O Hf Hf O O O O O O O O O O O Hf Hf O O O O O Hf O Hf Hf O Hf Hf O O O Hf O O O O O O O Hf O O O O O O O Lu O O Lu O Lu O Eu Eu Eu Eu O O O Lu O O O Eu O O O Lu O Lu O Eu O O O", "tags": "011100111010010010100100011001100000111000110001110100000111101111111011211212222112122221111221122112222122121211212221211211122221121111121211111111111111111111111111111111", "positions_angstrom": [[3.092, 1.121, 7.503], [2.726, 9.48, 10.718], [5.478, 5.864, 9.453], [5.745, 9.122, 10.732], [2.183, 6.984, 5.712], [3.866, 6.94, 7.753], [1.59, 2.188, 9.617], [9.367, 8.216, 9.555], [2.501, 2.805, 12.171], [9.058, 6.115, 8.421], [9.988, 9.564, 15.927], [5.565, 9.463, 7.345], [1.804, 0.98, 8.469], [0.442, 6.199, 10.378], [3.583, 2.873, 5.689], [0.832, 9.074, 6.35], [9.22, 1.419, 10.012], [8.568, 6.41, 6.911], [1.992, 10.162, 9.416], [7.041, 9.083, 7.906], [3.903, 4.361, 7.986], [8.835, 8.393, 15.503], [1.005, 6.893, 8.024], [4.42, 4.039, 6.472], [9.868, 6.897, 6.021], [4.265, 9.208, 10.198], [6.659, 1.451, 11.727], [9.535, 0.22, 5.342], [8.294, 2.97, 7.972], [0.396, 1.331, 11.948], [3.425, 7.677, 15.993], [8.001, 0.454, 5.875], [0.483, 0.132, 6.077], [3.167, 1.306, 5.898], [6.786, 10.088, 5.137], [8.024, 4.979, 6.288], [4.003, 6.526, 15.059], [6.062, 7.72, 11.545], [5.861, 6.86, 12.945], [7.524, 7.674, 7.153], [7.779, 2.079, 5.696], [0.487, 0.898, 7.524], [6.794, 8.824, 9.488], [1.242, 2.451, 14.779], [7.997, 10.326, 7.404], [5.934, 3.531, 6.679], [3.774, 6.914, 6.108], [8.168, 2.598, 9.578], [1.253, 2.553, 11.182], [2.095, 8.012, 10.979], [7.532, 3.424, 6.62], [2.101, 5.721, 12.449], [3.947, 5.738, 8.859], [5.308, 9.598, 5.748], [4.627, 8.132, 5.396], [0.841, 7.464, 6.5], [4.285, 0.281, 5.33], [6.731, 2.08, 10.194], [6.197, 10.388, 11.581], [9.4, 9.675, 11.911], [9.424, 0.71, 11.522], [4.343, 5.45, 5.644], [10.311, 7.036, 9.153], [1.916, 6.409, 11.043], [8.374, 4.028, 10.42], [9.106, 4.167, 13.266], [0.253, 3.856, 11.403], [2.918, 5.642, 10.043], [8.18, 1.429, 12.331], [1.712, 0.873, 5.266], [9.282, 4.573, 11.705], [5.759, 2.191, 12.815], [3.586, 3.189, 22.856], [6.842, 7.828, 15.817], [2.848, 4.918, 21.076], [8.786, 8.435, 24.811], [1.03, 8.13, 19.017], [10.083, 3.184, 24.439], [2.172, 8.437, 23.338], [4.835, 3.185, 24.44], [6.307, 10.185, 23.048], [6.229, 1.586, 19.095], [5.952, 7.979, 17.537], [8.836, 6.684, 22.853], [8.642, 10.197, 20.721], [8.786, 1.437, 24.81], [10.083, 6.684, 24.438], [10.084, 10.184, 24.44], [7.42, 1.435, 23.335], [9.961, 6.519, 16.261], [4.877, 8.553, 21.076], [3.818, 3.04, 20.691], [2.731, 3.052, 18.985], [8.835, 10.184, 22.853], [3.537, 8.438, 24.814], [9.004, 6.868, 20.731], [5.353, 1.447, 17.331], [3.537, 4.941, 24.815], [2.171, 4.938, 23.339], [6.189, 8.365, 19.491], [5.969, 5.248, 12.772], [0.727, 4.935, 24.861], [3.537, 1.438, 24.813], [8.787, 4.936, 24.811], [1.058, 6.687, 23.05], [0.923, 1.981, 17.457], [8.837, 3.185, 22.852], [5.98, 8.434, 24.859], [5.423, 3.523, 19.615], [6.308, 3.184, 23.05], [9.946, 1.129, 20.267], [4.834, 10.184, 24.44], [1.166, 1.603, 19.356], [7.606, 8.422, 21.248], [5.979, 1.434, 24.861], [6.006, 9.651, 15.437], [1.058, 3.185, 23.052], [1.058, 10.187, 23.051], [7.421, 4.935, 23.335], [7.589, 1.495, 21.225], [2.17, 1.436, 23.339], [3.727, 6.855, 20.777], [9.927, 8.757, 20.112], [7.42, 8.435, 23.336], [3.526, 10.074, 20.589], [0.191, 3.479, 19.934], [7.687, 2.773, 15.535], [3.586, 10.186, 22.855], [4.834, 6.684, 24.439], [6.307, 6.684, 23.048], [3.586, 6.688, 22.855], [8.05, 4.932, 20.934], [7.991, 6.028, 16.389], [0.729, 8.435, 24.863], [0.353, 6.418, 20.367], [2.379, 1.466, 21.147], [8.897, 3.028, 20.642], [4.842, 1.23, 20.549], [1.905, 10.141, 19.172], [0.729, 1.434, 24.863], [10.273, 4.56, 15.92], [5.979, 4.934, 24.861], [0.033, 6.665, 14.333], [7.251, 10.228, 19.266], [9.342, 7.986, 13.161], [4.559, 9.644, 18.885], [7.849, 2.946, 18.916], [4.257, 9.452, 16.749], [3.102, 5.181, 14.818], [6.084, 1.427, 15.246], [0.306, 9.683, 14.515], [7.406, 4.668, 14.65], [4.191, 3.837, 13.093], [2.968, 2.358, 16.397], [0.958, 4.639, 13.963], [5.559, 6.1, 15.508], [8.808, 6.156, 11.73], [4.432, 7.247, 13.579], [1.812, 0.517, 13.807], [2.307, 8.432, 21.19], [3.148, 0.42, 15.566], [2.703, 6.939, 19.085], [6.845, 5.084, 18.833], [0.546, 6.357, 17.89], [7.91, 6.974, 19.098], [0.258, 8.704, 17.104], [9.888, 2.407, 16.039], [5.421, 6.389, 19.822], [1.483, 5.018, 19.242], [7.22, 7.319, 13.757], [7.416, 6.517, 9.993], [4.585, 2.924, 15.009], [2.729, 10.301, 12.073], [9.258, 0.407, 16.332]]}, "structure_after_r2SCAN": {"cell_angstrom": [10.5, 10.5, 30.0], "elements": "O Si O Si O O O O O O Si O Si O O O O Si O Si O O O Si O O Si O O O O Si Si Si O O Si O Si O O O O O O O Si Si Si O Si O Si Si O Si O O O O Si O Si Si O O O O O O Si O O Hf O O Hf Hf Hf Hf O Hf O O Hf O Hf Hf Hf Hf O Hf O O O Hf O O Hf Hf O O O O O O O O O O O Hf Hf O O O O O Hf O Hf Hf O Hf Hf O O O Hf O O O O O O O Hf O O O O O O O Lu O O Lu O Lu O Eu Eu Eu Eu O O O Lu O O O Eu O O O Lu O Lu O Eu O O O", "tags": "011100111010010010100100011001100000111000110001110100000111101111111011211212222112122221111221122112222122121211212221211211122221121111121211111111111111111111111111111111", "positions_angstrom": [[3.092, 1.121, 7.503], [2.718, 9.56, 10.708], [5.432, 5.829, 9.497], [5.704, 9.219, 10.687], [2.183, 6.984, 5.712], [3.866, 6.94, 7.753], [1.594, 2.203, 9.592], [9.373, 8.357, 9.332], [2.396, 2.832, 12.175], [9.058, 6.115, 8.421], [9.883, 9.779, 15.804], [5.565, 9.463, 7.345], [1.804, 0.98, 8.469], [0.412, 6.41, 10.43], [3.583, 2.873, 5.689], [0.832, 9.074, 6.35], [9.168, 1.483, 9.98], [8.568, 6.41, 6.911], [1.928, 10.16, 9.408], [7.041, 9.083, 7.906], [3.903, 4.361, 7.986], [8.713, 8.619, 15.369], [1.005, 6.893, 8.024], [4.42, 4.039, 6.472], [9.868, 6.897, 6.021], [4.246, 9.394, 10.128], [6.587, 1.522, 11.691], [9.535, 0.22, 5.342], [8.294, 2.97, 7.972], [0.304, 1.429, 11.914], [3.334, 7.976, 15.814], [8.001, 0.454, 5.875], [0.483, 0.132, 6.077], [3.167, 1.306, 5.898], [6.786, 10.088, 5.137], [8.024, 4.979, 6.288], [3.873, 6.685, 15.045], [5.926, 7.803, 11.483], [5.785, 6.946, 12.874], [7.524, 7.674, 7.153], [7.779, 2.079, 5.696], [0.487, 0.898, 7.524], [6.777, 8.87, 9.487], [1.095, 2.645, 14.725], [7.997, 10.326, 7.404], [5.934, 3.531, 6.679], [3.774, 6.914, 6.108], [8.109, 2.646, 9.56], [1.193, 2.615, 11.123], [2.233, 8.051, 11.005], [7.532, 3.424, 6.62], [2.174, 5.725, 12.388], [3.947, 5.738, 8.859], [5.308, 9.598, 5.748], [4.627, 8.132, 5.396], [0.841, 7.464, 6.5], [4.285, 0.281, 5.33], [6.666, 2.13, 10.15], [6.168, 10.451, 11.572], [9.312, 9.73, 11.788], [9.35, 0.782, 11.478], [4.343, 5.45, 5.644], [10.291, 7.11, 9.112], [1.93, 6.478, 11.014], [8.292, 4.093, 10.379], [9.106, 4.148, 13.138], [0.226, 3.955, 11.217], [2.834, 5.655, 9.967], [8.11, 1.496, 12.297], [1.712, 0.873, 5.266], [9.259, 4.631, 11.612], [5.662, 2.281, 12.743], [3.471, 3.535, 22.615], [6.703, 8.082, 15.688], [2.727, 5.256, 20.874], [8.671, 8.781, 24.57], [0.905, 8.423, 18.87], [9.968, 3.53, 24.198], [2.057, 8.782, 23.097], [4.72, 3.53, 24.199], [6.192, 10.53, 22.807], [6.12, 1.938, 18.905], [5.809, 8.303, 17.379], [8.72, 7.029, 22.612], [8.506, 10.534, 20.494], [8.671, 1.783, 24.569], [9.968, 7.03, 24.197], [9.969, 10.529, 24.198], [7.305, 1.78, 23.094], [9.79, 6.754, 16.158], [4.735, 8.893, 20.886], [3.71, 3.368, 20.471], [2.609, 3.378, 18.799], [8.72, 10.529, 22.612], [3.422, 8.783, 24.573], [8.857, 7.208, 20.513], [5.208, 1.726, 17.174], [3.422, 5.287, 24.574], [2.056, 5.283, 23.098], [6.046, 8.719, 19.314], [6.031, 5.361, 12.659], [0.612, 5.28, 24.62], [3.422, 1.784, 24.572], [8.672, 5.282, 24.57], [0.943, 7.032, 22.809], [0.731, 2.376, 17.365], [8.722, 3.531, 22.611], [5.865, 8.78, 24.618], [5.288, 3.847, 19.387], [6.193, 3.53, 22.809], [9.785, 1.478, 20.078], [4.719, 10.53, 24.199], [1.014, 1.93, 19.224], [7.467, 8.767, 21.027], [5.864, 1.78, 24.62], [5.861, 9.885, 15.254], [0.942, 3.531, 22.81], [0.943, 10.532, 22.81], [7.306, 5.28, 23.094], [7.443, 1.848, 20.993], [2.055, 1.782, 23.098], [3.606, 7.189, 20.553], [9.785, 9.099, 19.916], [7.305, 8.781, 23.094], [3.389, 10.408, 20.374], [0.082, 3.813, 19.835], [7.551, 2.886, 15.437], [3.471, 10.532, 22.614], [4.719, 7.03, 24.198], [6.192, 7.03, 22.807], [3.471, 7.033, 22.614], [7.925, 5.284, 20.735], [7.814, 6.334, 16.369], [0.614, 8.781, 24.622], [0.209, 6.777, 20.121], [2.263, 1.808, 20.947], [8.743, 3.39, 20.411], [4.699, 1.558, 20.313], [1.735, 10.47, 19.012], [0.614, 1.78, 24.622], [9.808, 4.761, 15.714], [5.864, 5.279, 24.62], [-0.084, 6.859, 14.263], [7.101, 10.565, 19.061], [9.238, 8.146, 13.118], [4.388, 9.935, 18.7], [7.728, 3.287, 18.685], [4.144, 9.732, 16.582], [2.916, 5.354, 14.956], [5.92, 1.64, 15.085], [0.205, 9.931, 14.406], [7.48, 4.828, 14.584], [4.105, 4.066, 12.947], [2.901, 2.716, 16.327], [0.841, 4.791, 13.902], [5.431, 6.309, 15.523], [8.794, 6.218, 11.726], [4.309, 7.188, 13.475], [1.745, 0.76, 13.716], [2.175, 8.756, 20.961], [3.09, 0.718, 15.425], [2.559, 7.241, 18.884], [6.673, 5.477, 18.445], [0.447, 6.5, 17.669], [7.785, 7.356, 18.891], [0.139, 8.888, 16.964], [9.743, 2.575, 15.913], [5.284, 6.75, 19.608], [1.365, 5.306, 19.09], [7.11, 7.493, 13.684], [7.373, 6.545, 9.986], [4.529, 3.208, 14.883], [2.657, 10.403, 12.047], [9.171, 0.6, 16.292]]}, "run_times": ["melt and quench of 2 cells with the learned potential PET-MAD, 64 runs (174 atoms): 2,977 to 5,186 s each on 4 vCPUs (AMD EPYC, Intel Xeon).", "r²SCAN relaxation in VASP, 128 runs (174 atoms): 2,202 to 7,858 s each on 16 vCPUs (AMD EPYC, Intel Xeon).", "HSE06 single point in VASP, 4 runs (174 atoms): 1,638 to 2,605 s each on 16 vCPUs (AMD EPYC, Intel Xeon)."]}